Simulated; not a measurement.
{"formula": "LaGdZn2Sb2O2", "space_group": "P4mm", "property": "refractive index and optical absorption", "method": {"name": "r²SCAN by independent particles, moved to HSE06's gap, without excitons, local fields, phonons or spin–orbit coupling", "program": "dft", "known_error": "In our test on PbTe, whose gap spin–orbit coupling nearly closes, this method falsely made it a solar cell of 28% efficiency."}, "notes": ["Spin–orbit coupling, which is left out, may change the gap and this spectrum.", "The remaining notes are on the crystal's structure and ground state.", "The ground state's two gaps alone don't show whether spin–orbit coupling has inverted the bands.", "With spin–orbit coupling a gap in r²SCAN is usually too narrow, unless the bands are inverted, so it needn't be nearer the real one than the gap without.", "r²SCAN can choose the wrong magnetic order, or give one to a crystal that really has none."], "caution": "Some of these results are doubtful; see the notes after them.", "structure": {"cell": {"a": 4.163, "c": 9.543}, "sites": [["La", "1a", 0, 0, 0], ["Gd", "1b", 0.5, 0.5, 0.2326], ["Zn", "2c", 0.5, 0, 0.6165], ["Sb", "1a", 0, 0, 0.4352], ["Sb", "1b", 0.5, 0.5, 0.7979], ["O", "2c", 0.5, 0, 0.1254]], "relaxed_in": "r²SCAN", "starting_structure": "a calculated one from the Open Quantum Materials Database"}, "values": {"refractive_index_at_long_wavelengths": 3.25, "electronic_permittivity": 10.6, "refractive_index_at_589_nm": 3.75, "refractive_index_at_589_nm_by_polarisation": {"across c": 3.82, "along c": 3.63}, "birefringence_at_long_wavelengths": 0.139, "birefringence_at_589_nm": 0.186, "abbe_number": null, "onset_of_direct_absorption_at_1_per_μm_eV": 1.83, "onset_above_band_gap_eV": 1.05, "onset_of_direct_absorption_at_10_per_μm_eV": 2.41, "direct_absorption_at_589_nm_per_μm": 4.0, "efficiency_of_an_ideal_solar_cell_0.5_μm_thick_by_direct_absorption_percent": 10.3}, "ground_state": {"method": "r²SCAN", "program": "dft", "energy_above_hull_meV_per_atom": 6, "magnetic_order": "antiferromagnetic"}, "notes_on_the_results": {"notes": ["Spin–orbit coupling takes much of r²SCAN's gap, so this spectrum, which lacks it, may be far from the real one.", "Every transition is moved up by 0.38 eV, which makes the least direct gap 0.78 eV, as in HSE06. That is also its band gap.", "The transition across r²SCAN's least direct gap is weak: its Kane energy 2|p|²/m is 0.02 eV, as a mean over polarisations (0.04 across c and 0.00 along c). That is summed over the 2 transitions within about 0.03 eV of the lowest. The first transition at that point whose mean Kane energy is 1 eV or more lies 1.66 eV higher.", "Direct absorption that is under 1 per μm, but can still matter in a thick piece, begins at the least direct gap of 0.78 eV.", "Some polarisation reaches 1 per μm at 1.80 eV, and at 1.92 eV all of them do, a spread of 0.12 eV. By axis, it is first reached at 1.80 eV across c and 1.92 eV along c.", "Up to 8 eV, the mean ε₂, smoothed by 0.1 eV, has a peak of 24 at 4.1 eV.", "Light of 589 nm lies above the direct gap, so the index there is the real part of a complex one, which we haven't tested and which can change fast with the wavelength. The mean index rises by 0.1169 from 656 to 486 nm, for an Abbe number of 23.6, which doesn't count, since the crystal absorbs at or near those wavelengths.", "Sunlight (AM1.5G) offers 55.8 mA/cm² above the band gap of 0.78 eV, of which a film 500 nm thick on a mirror, with no reflection at its front, absorbs 23.5. With only the radiative loss of a perfect absorber with that gap, a film's efficiency would be 10.3%.", "In a magnet one shift for all transitions is crude, and those within an ion's own shell, which colour many such crystals, are missing. If p, d or f levels of Sb form a band edge, spin–orbit coupling mixes them, which can brighten a weak or forbidden transition, though not one that parity forbids, and can shrink the spread between polarisations. r²SCAN misplaces the f levels of La and Gd, so the transitions from or to them are unreliable.", "The onsets share the error of HSE06's gap. In our tests on 27 semiconductors to which it gave under 1 eV, HSE06 missed the measured gap by 0.2 eV on average.", "The remaining notes are on the crystal's structure and ground state.", "In r²SCAN, a gap as narrow as this crystal's is often half the real one, or less."]}, "run_times": {"this_property": ["HSE06 single point with band energies, 2 runs (16 atoms, 32 k-points, bands at 2 k-points, spin-polarised): 77 to 82 s each on 16 vCPUs (Intel Xeon).", "PBEsol+U single point, 2 runs (16 atoms, 9 k-points, spin-polarised): 9 to 11 s each on 4 vCPUs (Intel Xeon).", "PBEsol+U search for the lowest filling of the orbitals (16 atoms, 9 k-points, spin-polarised, light settings): 11 s on 4 vCPUs (Intel Xeon).", "r²SCAN single point with independent-particle optics (16 atoms, 128 k-points, 64-point k-mesh for the optics, 207 bands, k·p interpolation between the k-points, spin-polarised): 6.5 min on 4 vCPUs (Intel Xeon).", "r²SCAN single point with independent-particle optics (16 atoms, 128 k-points, 1 k-point for the optics, 68 empty bands, spin-polarised): 5.3 min on 4 vCPUs (Intel Xeon).", "Together these used 92 vCPU-minutes."]}}